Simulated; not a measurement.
{"formula": "Ca2MgIr4Sn3", "space_group": "P-4m2", "property": "Mössbauer parameters", "of": {"nucleus": "193Ir"}, "method": {"name": "r²SCAN", "program": "dft", "known_error": "These runs use's own PAW data, which differ from the ground state's."}, "notes": ["Spin–orbit coupling is left out, which can move the gradients at and beside Ir and Sn. In our tests it moved some heavy elements' by next to nothing, and Bi's in Bi₂Se₃ by over half."], "values": {"sites": {"Ir1": {"isomer_shift_mm_per_s": -0.77, "quadrupole_splitting_mm_per_s": 2.57, "Vzz_1e21_V_per_m2": 16.6, "asymmetry": 0, "Vzz_axis": "along c"}, "Ir2": {"isomer_shift_mm_per_s": -0.8, "quadrupole_splitting_mm_per_s": 2.42, "Vzz_1e21_V_per_m2": 15.7, "asymmetry": 0, "Vzz_axis": "along c"}, "Ir3": {"isomer_shift_mm_per_s": 0.72, "quadrupole_splitting_mm_per_s": -2.9, "Vzz_1e21_V_per_m2": -17.1, "asymmetry": 0.8, "Vzz_axis": "along c (towards a neighbouring Sn)"}}, "mean_isomer_shift_mm_per_s": -0.03}, "structure": {"cell": {"a": 4.305, "c": 11.274}, "sites": [["Ca", "2g", 0, 0.5, 0.2523], ["Mg", "1a", 0, 0, 0], ["Ir", "1c", 0.5, 0.5, 0.5], ["Ir", "1d", 0, 0, 0.5], ["Ir", "2g", 0, 0.5, 0.8614], ["Sn", "1b", 0.5, 0.5, 0], ["Sn", "2g", 0, 0.5, 0.631]], "relaxed_in": "r²SCAN", "starting_structure": "a calculated one from the Alexandria database"}, "ground_state": {"method": "r²SCAN", "program": "dft", "energy_above_hull_meV_per_atom": 52, "magnetic_order": "none"}, "notes_on_the_results": {"notes": ["The parameters are for atoms at rest. Velocities are for the γ ray of 73 keV. The splitting has the sign of eQVzz, for the ground level's tabulated quadrupole moment Q of +751 mb (Stone, IAEA, INDC(NDS)-0833, 2021). A site's number counts its element's sites in the structure's order.", "By Löwdin's projections in the DFT code, Ir1's d orbitals hold 8.22 electrons, and dxy + dx²−y² − (dxz + dyz)/2 − dz² is −0.16, with z along the axis of Vzz; Ir2's d orbitals hold 8.22 electrons, and dxy + dx²−y² − (dxz + dyz)/2 − dz² is −0.16, with z along the axis of Vzz; Ir3's d orbitals hold 8.48 electrons, and dxy + dx²−y² − (dxz + dyz)/2 − dz² is +0.15, with z along the axis of Vzz. These counts move charge from anions to cations, so they compare only between sites with like neighbours, and to about 0.03 electron. A positive imbalance makes Vzz more positive, but uneven p orbitals, which aren't counted, often outweigh it.", "The isomer shift is against Ir metal, from the density at the nucleus by a straight line that is fitted to the measured shifts of 7 sites. So few sites make the known error itself unsure, and five of them are complex ions, which we calculated in salts of our own choice."]}, "run_times": {"this_property": ["r²SCAN single point with electric field gradients (10 atoms, 1,960 k-points): 2.8 min on 4 vCPUs (Intel Xeon).", "r²SCAN single point with electric field gradients on a coarser k-mesh as a check (10 atoms, 968 k-points): 2.0 min on 4 vCPUs (Intel Xeon).", "r²SCAN single point (10 atoms, 384 k-points): 39 s on 4 vCPUs (AMD EPYC).", "Together these used 22 vCPU-minutes."]}}